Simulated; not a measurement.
{"material": "amorphous SiO₂/largely crystalline HfO₂ with an oxide layer of 50% Ce and 50% Sr", "family": "dipole layers between amorphous silica and largely crystalline hafnia", "design": {"dopant": "Sr", "codopant": "Ce", "share": 50}, "added_cations_1e14_per_cm2": {"Ce": 3.63, "Sr": 3.63}, "method": "Learned potentials made this structure. NEP89 quenched the two films, and PET-MAD relaxed them, and then, with every mass set to 25 u, melted the middle of the stack at 5000 K, held it at 3200 K for 4.5 ps, cooled it to 1400 K in 9 ps and then to 100 K, and relaxed it. r²SCAN at 500 eV (PAW, Γ point, dipole correction) then relaxed it for up to 12 steps, towards 0.12 eV/Å. Atoms tagged 0 stayed where the potentials put them, and those tagged 2 moved as one body. The undoped stacks' and crystalline oxides' values were calculated beforehand in the DFT code, with the same PAW files. A threshold shift is the vacuum step of a blank, which is the same stack with a layer of HfO₂, less this stack's.", "check_against_measurements": "This method missed its check: for six elements, differences between mean shifts were 0.32 V off, where 0.25 was allowed and predicting no change gives 0.44. That supports a large change's direction, and not its size. The other quantities are unchecked. No measured shift was compared for Ce. Measured with Sr alone, in other stacks: the most negative of five caps of unknown dose (Kirsch et al., Applied Physics Letters, 2008), whose shifts were 0.25 to 0.6 V in size (Sivasubramani et al., VLSI Symposium 2007).", "limits": "There is no silicon channel, gate metal or fixed charge, and the layer was put at the interface by hand. The potentials have no explicit long-range electrostatics. PET-MAD's energies favour large dipoles more than r²SCAN's do, so it probably exaggerates differences between layers. The slab's free faces can set its gap. The melt's height is fixed by an assumed volume for each oxide, which the added thickness mostly repeats.", "note": "This is one small glass. Its step scatters from glass to glass by 0.6 to 1.2 V, depending on the layer, so only the mean of many is a prediction. A state's shares are as the DFT code divides it among the atoms, and another division would give other shares.", "zero_of_the_shifts": "The blank only adds HfO₂ to HfO₂, which should shift nothing, yet its vacuum step lies 0.26 ± 0.05 V from that of the stack with no layer, for an unknown cause. So the zero of these shifts is unsure by about that much, and those from the blank were mostly more negative than the measured ones.", "threshold_shift_of_all_cells_V": {"mean": -0.709, "standard_error": 0.071, "cells": 123, "mean_from_the_stack_with_no_layer": -0.44}, "r2SCAN": {"vacuum_step_hafnia_less_silica_eV": -0.454, "slab_gap_eV": 1.341, "highest_filled_state_shares": {"O": 0.91, "Si": 0.02, "Hf": 0.01, "Ce": 0.05, "Sr": 0.0}, "lowest_empty_state_shares": {"O": 0.04, "Si": 0.0, "Hf": 0.0, "Ce": 0.96, "Sr": 0.0}, "threshold_shift_V": -1.323, "largest_force_left_eV_per_angstrom": 0.378, "dopants": {"Ce": {"effective_coordination_number": 4.7, "oxygen_bond_angstrom": 2.228, "share_of_its_oxygens_on_Si": 0.48, "share_of_its_oxygens_on_Hf": 0.57}, "Sr": {"effective_coordination_number": 4.69, "oxygen_bond_angstrom": 2.545, "share_of_its_oxygens_on_Si": 0.58, "share_of_its_oxygens_on_Hf": 0.53}}, "Si_O_Si_bridges": 38, "oxygens_on_one_Si": 20, "O_O_bonds": 0}, "structure_from_the_learned_potentials": {"cell_angstrom": [10.5, 10.5, 30.0], "elements": "O O Si O Si Si Si O O O O Si O O O O O O O Si O Si O Si O Si Si O O Si O Si O O O O O Si O O Si O Si Si O O Si O O O O Si Si O O O Si O Si O O O O O O O O Si O Si Si O O O O O Hf O O Hf Hf Hf O O Hf O O O O O Hf O O Hf Hf Hf Hf O O O O O Hf O Hf O O O Hf O O O O O O O Hf Hf Hf Hf Hf O Hf Hf O O O O O O Hf O O Hf O O O Hf O O Hf O O O O O O O O O O Ce O Sr Sr Sr Ce O Ce O Ce O O Sr", "tags": "10101110010010010110101010010010010000111011101000000100111001110110001011212111111121122221121212111121122121122222111111212111111121111221111111111111111111111111", "positions_angstrom": [[8.893, 3.23, 16.385], [4.858, 1.587, 7.806], [6.686, 6.099, 10.136], [4.294, 5.002, 6.884], [0.216, 3.261, 11.729], [4.204, 1.133, 11.584], [9.563, 2.101, 17.278], [9.667, 4.363, 6.288], [8.791, 8.791, 8.432], [10.29, 1.676, 11.715], [9.619, 6.216, 7.952], [8.195, 3.984, 6.909], [1.742, 5.864, 13.328], [8.882, 0.385, 5.337], [7.023, 5.058, 6.553], [9.674, 4.012, 10.696], [2.601, 3.229, 6.072], [10.097, 2.749, 18.741], [7.797, 2.228, 10.662], [2.325, 1.642, 6.173], [6.535, 4.414, 13.535], [7.65, 1.052, 6.183], [3.368, 5.9, 10.532], [9.894, 7.629, 8.688], [4.618, 7.346, 17.87], [5.708, 5.776, 7.141], [1.197, 8.036, 6.412], [9.762, 6.249, 12.393], [0.794, 8.129, 8.01], [0.125, 5.529, 6.858], [8.169, 6.714, 10.177], [8.999, 10.402, 8.438], [2.305, 1.253, 7.776], [2.831, 8.051, 20.196], [0.942, 1.291, 5.431], [7.701, 0.554, 7.735], [5.988, 5.991, 8.728], [3.509, 1.893, 8.683], [2.115, 0.367, 15.154], [3.832, 4.058, 14.028], [4.035, 7.331, 10.27], [0.524, 9.231, 5.56], [3.215, 6.986, 17.116], [3.343, 0.208, 14.121], [1.742, 3.424, 11.339], [8.339, 3.732, 8.506], [0.161, 5.493, 13.514], [3.242, 3.494, 8.693], [4.696, 9.592, 7.249], [5.389, 7.23, 6.479], [7.774, 2.646, 6.13], [4.857, 0.524, 6.548], [4.173, 8.086, 7.157], [6.956, 4.596, 10.654], [3.883, 7.493, 8.65], [3.593, 0.827, 5.564], [8.197, 3.684, 10.117], [1.23, 8.644, 13.462], [9.135, 7.298, 11.368], [1.544, 5.079, 7.518], [6.196, 0.616, 5.65], [8.115, 0.636, 12.682], [3.508, 1.104, 10.091], [10.327, 7.756, 10.299], [0.556, 6.672, 5.792], [9.208, 0.192, 10.024], [3.516, 8.544, 11.133], [10.387, 0.167, 5.917], [2.803, 8.039, 6.296], [2.924, 4.26, 7.288], [8.775, 1.118, 11.329], [10.269, 0.291, 7.528], [5.032, 2.835, 21.189], [8.397, 1.042, 21.894], [6.02, 4.573, 22.839], [7.922, 4.793, 18.055], [1.746, 6.319, 23.816], [4.953, 6.337, 21.353], [5.536, 3.584, 15.828], [1.536, 6.343, 19.999], [6.267, 6.224, 18.282], [6.88, 3.024, 17.16], [7.394, 6.278, 20.152], [8.403, 8.024, 21.832], [9.431, 1.07, 23.594], [6.859, 8.972, 14.581], [9.893, 9.752, 19.166], [6.019, 1.072, 22.846], [8.217, 2.82, 23.94], [3.075, 8.071, 23.777], [6.908, 6.325, 22.221], [10.475, 3.896, 13.216], [0.084, 1.076, 16.606], [1.746, 9.816, 23.82], [3.966, 8.075, 21.884], [6.909, 2.822, 22.221], [1.5, 2.79, 19.972], [8.215, 6.315, 23.936], [9.85, 6.36, 18.897], [0.459, 1.084, 20.526], [0.45, 4.54, 20.377], [4.75, 2.614, 11.868], [9.432, 4.571, 23.581], [4.476, 1.221, 14.633], [4.329, 2.826, 19.128], [3.071, 1.069, 23.767], [10.494, 2.813, 22.878], [7.078, 1.535, 15.543], [6.909, 9.823, 22.224], [8.437, 4.668, 21.836], [2.468, 6.225, 21.94], [8.214, 9.817, 23.947], [10.493, 6.318, 22.88], [10.493, 9.816, 22.889], [6.018, 8.072, 22.848], [0.706, 4.566, 24.654], [3.967, 4.615, 21.941], [3.984, 1.037, 21.947], [8.854, 8.113, 19.802], [8.934, 4.565, 19.818], [2.692, 7.532, 14.185], [7.794, 2.828, 20.247], [9.431, 8.071, 23.59], [1.367, 9.669, 20.129], [3.073, 4.572, 23.766], [5.469, 4.365, 18.41], [5.53, 1.711, 17.991], [2.469, 9.911, 21.946], [0.349, 7.927, 20.554], [7.571, 9.851, 20.219], [5.379, 5.379, 14.856], [4.952, 9.814, 21.398], [0.705, 1.071, 24.663], [8.936, 0.958, 19.907], [10.026, 8.549, 16.303], [7.712, 7.83, 18.051], [10.165, 5.872, 14.992], [1.744, 2.818, 23.814], [0.704, 8.065, 24.661], [4.54, 6.726, 13.455], [1.093, 9.795, 16.603], [2.526, 2.85, 18.193], [8.247, 1.276, 17.929], [2.477, 2.832, 21.976], [3.936, 9.205, 14.044], [1.966, 9.911, 18.291], [6.678, 6.161, 16.233], [5.412, 0.13, 11.928], [2.488, 8.186, 16.185], [2.928, 0.691, 12.574], [3.551, 6.017, 15.836], [3.457, 4.527, 12.118], [3.189, 1.333, 20.103], [1.461, 9.654, 11.21], [2.956, 2.796, 15.86], [9.29, 9.507, 14.089], [5.931, 8.705, 12.867], [5.651, 7.128, 10.858], [9.13, 6.515, 16.732], [3.104, 4.424, 20.1], [6.306, 2.333, 13.834], [8.318, 8.397, 12.164], [2.088, 6.378, 18.091], [6.552, 10.057, 16.98]]}, "structure_after_r2SCAN": {"cell_angstrom": [10.5, 10.5, 30.0], "elements": "O O Si O Si Si Si O O O O Si O O O O O O O Si O Si O Si O Si Si O O Si O Si O O O O O Si O O Si O Si Si O O Si O O O O Si Si O O O Si O Si O O O O O O O O Si O Si Si O O O O O Hf O O Hf Hf Hf O O Hf O O O O O Hf O O Hf Hf Hf Hf O O O O O Hf O Hf O O O Hf O O O O O O O Hf Hf Hf Hf Hf O Hf Hf O O O O O O Hf O O Hf O O O Hf O O Hf O O O O O O O O O O Ce O Sr Sr Sr Ce O Ce O Ce O O Sr", "tags": "10101110010010010110101010010010010000111011101000000100111001110110001011212111111121122221121212111121122121122222111111212111111121111221111111111111111111111111", "positions_angstrom": [[8.554, 3.528, 16.375], [4.858, 1.587, 7.806], [6.532, 5.961, 10.201], [4.294, 5.002, 6.884], [0.067, 3.422, 11.838], [3.958, 1.378, 11.674], [9.257, 2.459, 17.309], [9.667, 4.363, 6.288], [8.791, 8.791, 8.432], [10.219, 1.827, 11.754], [9.619, 6.216, 7.952], [8.195, 3.984, 6.909], [1.474, 6.036, 13.554], [8.882, 0.385, 5.337], [7.023, 5.058, 6.553], [9.488, 4.114, 10.809], [2.601, 3.229, 6.072], [9.743, 3.163, 18.751], [7.786, 2.134, 10.541], [2.325, 1.642, 6.173], [5.947, 4.772, 13.463], [7.65, 1.052, 6.183], [2.819, 6.379, 10.726], [9.894, 7.629, 8.688], [4.256, 7.692, 17.927], [5.708, 5.776, 7.141], [1.197, 8.036, 6.412], [9.559, 6.367, 12.46], [0.794, 8.129, 8.01], [0.125, 5.529, 6.858], [8.004, 6.584, 10.208], [8.999, 10.402, 8.438], [2.305, 1.253, 7.776], [2.443, 8.392, 20.206], [0.942, 1.291, 5.431], [7.701, 0.554, 7.735], [5.988, 5.991, 8.728], [3.509, 1.893, 8.683], [1.576, 0.472, 15.022], [3.452, 4.309, 14.211], [3.932, 7.447, 10.289], [0.524, 9.231, 5.56], [2.846, 7.345, 17.182], [2.94, 0.429, 14.134], [1.585, 3.708, 11.49], [8.339, 3.732, 8.506], [-0.097, 5.648, 13.632], [3.242, 3.494, 8.693], [4.696, 9.592, 7.249], [5.389, 7.23, 6.479], [7.774, 2.646, 6.13], [4.857, 0.524, 6.548], [4.173, 8.086, 7.157], [6.778, 4.428, 10.621], [3.883, 7.493, 8.65], [3.593, 0.827, 5.564], [8.11, 3.64, 10.105], [1.023, 8.753, 13.263], [8.918, 7.303, 11.338], [1.544, 5.079, 7.518], [6.196, 0.616, 5.65], [8.127, 0.498, 12.567], [3.475, 1.172, 10.116], [10.174, 7.727, 10.315], [0.556, 6.672, 5.792], [9.34, 0.204, 10.002], [3.8, 8.875, 11.008], [10.387, 0.167, 5.917], [2.803, 8.039, 6.296], [2.924, 4.26, 7.288], [8.795, 1.114, 11.298], [10.269, 0.291, 7.528], [4.655, 3.174, 21.167], [7.992, 1.389, 21.891], [5.623, 4.915, 22.833], [7.577, 5.124, 18.063], [1.348, 6.661, 23.81], [4.568, 6.676, 21.33], [5.377, 3.934, 15.852], [1.145, 6.693, 20.028], [5.89, 6.542, 18.329], [6.57, 3.296, 17.25], [7.028, 6.617, 20.151], [8.004, 8.361, 21.831], [9.033, 1.413, 23.588], [6.594, 9.09, 14.5], [9.551, 10.083, 19.134], [5.621, 1.415, 22.84], [7.819, 3.162, 23.934], [2.678, 8.413, 23.771], [6.511, 6.667, 22.215], [10.279, 4.026, 13.359], [-0.079, 1.541, 16.702], [1.348, 10.159, 23.814], [3.582, 8.419, 21.888], [6.512, 3.164, 22.215], [1.135, 3.147, 19.947], [7.817, 6.657, 23.93], [9.486, 6.698, 18.913], [0.076, 1.439, 20.515], [0.076, 4.89, 20.425], [4.354, 2.906, 11.929], [9.035, 4.913, 23.575], [3.875, 1.581, 14.758], [3.934, 3.148, 19.072], [2.674, 1.411, 23.761], [10.097, 3.155, 22.872], [6.632, 1.772, 15.617], [6.512, 10.165, 22.218], [8.03, 4.992, 21.834], [2.09, 6.559, 21.938], [7.817, 10.159, 23.941], [10.096, 6.66, 22.874], [10.095, 10.159, 22.883], [5.621, 8.415, 22.842], [0.308, 4.908, 24.648], [3.574, 4.943, 21.933], [3.592, 1.389, 21.942], [8.492, 8.457, 19.817], [8.579, 4.899, 19.843], [2.406, 7.783, 14.264], [7.427, 3.155, 20.211], [9.033, 8.413, 23.584], [1.009, 10.016, 20.135], [2.676, 4.915, 23.76], [5.126, 4.683, 18.413], [5.247, 2.001, 18.1], [2.092, 10.26, 21.944], [-0.035, 8.281, 20.58], [7.221, 10.184, 20.212], [4.999, 5.691, 14.957], [4.57, 10.158, 21.38], [0.308, 1.413, 24.657], [8.577, 1.284, 19.926], [9.671, 8.842, 16.329], [7.355, 8.158, 18.063], [9.791, 6.105, 15.052], [1.347, 3.16, 23.808], [0.307, 8.407, 24.655], [4.175, 7.0, 13.493], [0.687, 10.1, 16.675], [2.144, 3.177, 18.122], [7.979, 1.574, 17.923], [2.101, 3.172, 21.974], [3.652, 9.472, 14.105], [1.652, 10.221, 18.31], [6.333, 6.514, 16.284], [5.221, 0.55, 12.24], [2.102, 8.521, 16.24], [2.635, 0.844, 12.536], [3.222, 6.384, 15.906], [3.264, 4.891, 12.258], [2.794, 1.689, 20.084], [1.444, 9.633, 11.077], [1.943, 3.031, 15.72], [9.122, 9.384, 13.931], [5.67, 8.926, 12.787], [5.406, 6.855, 10.959], [8.715, 6.817, 16.787], [2.72, 4.73, 20.077], [5.76, 2.646, 13.981], [7.98, 8.368, 12.043], [1.711, 6.712, 18.122], [6.165, 10.329, 17.023]]}, "run_times": ["melt and quench of 2 cells with the learned potential PET-MAD, 64 runs (164 atoms): 2,319 to 6,924 s each on 4 vCPUs (AMD EPYC, Intel Xeon).", "r²SCAN relaxation, 128 runs (164 atoms): 512 to 8,379 s each on 16 vCPUs (AMD EPYC, Intel Xeon).", "HSE06 single point, 4 runs (164 atoms): 915 to 1,430 s each on 16 vCPUs (Intel Xeon)."]}